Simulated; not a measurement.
{"material": "A free film of rutile (P4₂/mnm) TiO2 with (110) faces, 6 layers of cations thick, in a 2×1 cell, at its crystal's own lattice, bare, doped with 1 × (1 Be for Ti and 1 O vacancy) in the cell", "series": ["A free film of rutile (P4₂/mnm) TiO2 with (110) faces, 6 layers of cations thick, in a 2×1 cell, at its crystal's own lattice, bare, doped with 1 × (a dopant's neutral group) in the cell. What changes is the dopant.", "A free film of TiO2, 6 layers of cations thick, with 4 in each, at its crystal's own lattice, doped with 1 × (1 Be for Ti and 1 O vacancy) in the cell. What changes is the phase and its face."], "method": "Plane-wave PAW DFT in VASP 6.6.1, with static nuclei and a 600 eV cutoff, on a neutral periodic film of Ti23BeO47 with 14 Å of vacuum and a dipole correction. It was cut from the crystal's r²SCAN+rVV10 structure (indexed on a cell of 4.584, 4.584 and 2.951 Å at 90.0°, 90.0° and 90.0°), with a face of 5.901 × 6.483 Å at 90.0°. Energies are on a 2×1 k-mesh that is shifted off Γ. Levels are on a 2×2 one with Γ, which can miss a band's edge, and so are HSE06's energies, as differences from r²SCAN+rVV10's. One-shot HSE06 is HSE06's energy and levels on r²SCAN+rVV10's orbitals, without self-consistency. There is no vibrational energy, substrate or electrode. The cell has 24 cation sites, 4 in each layer, so the dopants aren't dilute. At each depth the learned potential PET-MAD, with an electrostatic term of ours, searched their sites and surroundings, from the undoped film's r²SCAN+rVV10 structure. The dopants stay in the named layers of cations, or for an anion beside them, and anything that only balances their charge may lie about a layer further. The middle is only 2 layers under a face's, so it isn't the bulk. It is both central layers, which dopants may share, so the sign of the vacuum's step there can depend on which the search took. r²SCAN+rVV10 relaxed the lowest few, with every atom free and steps from PET-MAD, and the other functionals' values are single points on the lowest that keeps the phase, or failing that the lowest. For the solution energy the undoped film takes up 1 cation of wurtzite BeO and gives off 1 cation of rutile TiO2. By our own mark, a doped film keeps its phase if the bonds of the half of its cations that lie furthest from the dopants are, as vectors, within 0.16 Å of the undoped film's on average.", "known_errors": ["r²SCAN+rVV10's segregation energies, against 4 estimated from annealed surfaces (Y in ZrO2 and Al2O3, Ca in MgO and Mg in Al2O3): 143% off on average (our mark is 50%), and 3 are too large in size; 4 of 4 have the right sign. This missed our marks. Their trends across dopants, and the solution energies, are unchecked.", "The crystals' ionisation energies in HSE06, one-shot or self-consistent, against 9 from photoemission on oxides and GaN: 7% off on average (our mark is 10%), and 3 are too large in size; the changes between them are 71% off (mark 50%), and 24 of 27 go the right way. This missed our marks.", "A search with twice the effort, from another seed, found a lower form, by over 0.05 eV a cell, in 3 of 35 of the dopants' depths that keep their phase. The largest gain was 1.05 eV a cell, or 70% of their mean solution energy.", "In PBEsol, Quantum ESPRESSO's energies for each area differ from VASP's by 1.1% on average, in 82 of our bare films.", "On average over the 83 of our bare TiO2 films that had both, one-shot HSE06 differs from self-consistent HSE06 by 1.2% in the energy for each area, -0.04 eV (-0.4%) in the ionisation energy and +0.40 eV (+10.1%) in the gap.", "All these functionals put the anatase, brookite and α-PbO₂-type crystals under rutile, but calorimetry has the first two 27 and 7 meV per cation over it (Ranade et al., 2002), so comparisons of TiO2's phases are biased against rutile.", "A dopant's own empty level may be further off. One-shot gaps are wider than self-consistent ones by 10% in TiO2, 32% in CeO2, and within 5% of them in our other compounds that had both.", "A doped film often has several nearly tied forms, and which is lowest can change the vacuum's step by 1 eV, or as much as its whole size."], "thickness_at_the_crystal's_density_nm": 1.94, "segregation_energy_eV_per_Be": {"about": "The film's energy with the dopants there, over that with them in its middle.", "in the top layer": {"r²SCAN+rVV10": -0.737, "r²SCAN": -0.626, "PBEsol": -0.671, "LDA": -0.775, "one-shot HSE06": -0.589, "methods_agree_on_the_sign": "yes"}, "in the second layer": {"r²SCAN+rVV10": 0.259, "r²SCAN": 0.26, "PBEsol": 0.245, "LDA": 0.259, "one-shot HSE06": 0.258, "methods_agree_on_the_sign": "yes"}}, "about_the_edges": "Against the vacuum beside each face. The film's own edges are its last filled and first empty levels, wherever in the film they lie.", "the_undoped_film's_own_edges_eV": {"r²SCAN+rVV10": {"top": {"ionisation_energy": 7.62, "electron_affinity": 5.25}, "bottom": {"ionisation_energy": 7.62, "electron_affinity": 5.26}, "gap": 2.36}, "one-shot HSE06": {"top": {"ionisation_energy": 8.31, "electron_affinity": 4.34}, "bottom": {"ionisation_energy": 8.31, "electron_affinity": 4.35}, "gap": 3.97}}, "about_the_sites": "Coordinations are Hoppe's effective ones, with their weighted bond lengths, and charges are Bader's. A vacancy's place is the undoped film's O site that is left over when the others are paired with the doped film's anions. Those often move so that two or more sites share the vacancy, and another of them, a few Å away, could then as well have been given.", "with_the_dopants": {"in the top layer": {"search": "PET-MAD relaxed 606 starts, of which 0 left the phase, and r²SCAN+rVV10 relaxed 2. Of PET-MAD's starts, 3 came from the forms that like dopants or hosts take. The others ended +0.04 eV from this one.", "r²SCAN+rVV10_change_in_the_bonds_far_from_them_A": 0.01, "that_change_in_each_layer_from_the_top_A": [0.75, 0.11, 0.04, 0.02, 0.01, 0.01], "solution_energy_eV_per_Be": {"r²SCAN+rVV10": 1.351, "r²SCAN": 1.29, "PBEsol": 1.17, "LDA": 1.274, "one-shot HSE06": 1.221, "methods_agree_on_the_sign": "yes"}, "change_from_the_undoped_film_in_the_top's_vacuum_over_the_bottom's_eV": {"r²SCAN+rVV10": 0.1, "r²SCAN": 0.1, "PBEsol": 0.09, "LDA": 0.09}, "the_film's_own_edges_eV": {"r²SCAN+rVV10": {"top": {"ionisation_energy": 7.73, "electron_affinity": 5.39}, "bottom": {"ionisation_energy": 7.63, "electron_affinity": 5.29}, "gap": 2.34}, "one-shot HSE06": {"top": {"ionisation_energy": 8.42, "electron_affinity": 4.49}, "bottom": {"ionisation_energy": 8.32, "electron_affinity": 4.39}, "gap": 3.93}}, "r²SCAN+rVV10_sites": [{"what": "Be", "depth_under_the_top_layer_A": 0.7, "coordination": 3.7, "bond_A": 1.629, "bader_charge_e": 1.74}, {"what": "O vacancy", "depth_under_the_top_layer_A": -0.27, "distances_to_those_before_A": [2.9]}]}, "in the second layer": {"search": "PET-MAD relaxed 576 starts, of which 0 left the phase, and r²SCAN+rVV10 relaxed 1. Of PET-MAD's starts, 4 came from the forms that like dopants or hosts take.", "r²SCAN+rVV10_change_in_the_bonds_far_from_them_A": 0.01, "that_change_in_each_layer_from_the_top_A": [0.07, 0.65, 0.04, 0.01, 0.01, 0.0], "solution_energy_eV_per_Be": {"r²SCAN+rVV10": 2.347, "r²SCAN": 2.176, "PBEsol": 2.085, "LDA": 2.309, "one-shot HSE06": 2.068, "methods_agree_on_the_sign": "yes"}, "change_from_the_undoped_film_in_the_top's_vacuum_over_the_bottom's_eV": {"r²SCAN+rVV10": 0.06, "r²SCAN": 0.06, "PBEsol": 0.07, "LDA": 0.07}, "the_film's_own_edges_eV": {"r²SCAN+rVV10": {"top": {"ionisation_energy": 7.72, "electron_affinity": 5.3}, "bottom": {"ionisation_energy": 7.67, "electron_affinity": 5.25}, "gap": 2.42}, "one-shot HSE06": {"top": {"ionisation_energy": 8.41, "electron_affinity": 4.38}, "bottom": {"ionisation_energy": 8.36, "electron_affinity": 4.34}, "gap": 4.03}}, "r²SCAN+rVV10_sites": [{"what": "Be", "depth_under_the_top_layer_A": 2.54, "coordination": 2.9, "bond_A": 1.551, "bader_charge_e": 1.73}, {"what": "O vacancy", "depth_under_the_top_layer_A": 3.21, "distances_to_those_before_A": [2.54]}]}, "in the middle": {"search": "PET-MAD relaxed 577 starts, of which 0 left the phase, and r²SCAN+rVV10 relaxed 1. Of PET-MAD's starts, 5 came from the forms that like dopants or hosts take.", "r²SCAN+rVV10_change_in_the_bonds_far_from_them_A": 0.01, "that_change_in_each_layer_from_the_top_A": [0.01, 0.02, 0.05, 0.65, 0.04, 0.01], "solution_energy_eV_per_Be": {"r²SCAN+rVV10": 2.088, "r²SCAN": 1.916, "PBEsol": 1.84, "LDA": 2.049, "one-shot HSE06": 1.81, "methods_agree_on_the_sign": "yes"}, "change_from_the_undoped_film_in_the_top's_vacuum_over_the_bottom's_eV": {"r²SCAN+rVV10": -0.1, "r²SCAN": -0.1, "PBEsol": -0.07, "LDA": -0.07}, "the_film's_own_edges_eV": {"r²SCAN+rVV10": {"top": {"ionisation_energy": 7.7, "electron_affinity": 5.28}, "bottom": {"ionisation_energy": 7.8, "electron_affinity": 5.38}, "gap": 2.42}, "one-shot HSE06": {"top": {"ionisation_energy": 8.39, "electron_affinity": 4.36}, "bottom": {"ionisation_energy": 8.49, "electron_affinity": 4.46}, "gap": 4.03}}, "r²SCAN+rVV10_sites": [{"what": "Be", "depth_under_the_top_layer_A": 9.12, "coordination": 3.0, "bond_A": 1.552, "bader_charge_e": 1.73}, {"what": "O vacancy", "depth_under_the_top_layer_A": 9.77, "distances_to_those_before_A": [2.52]}]}}, "r²SCAN+rVV10_structure_with_the_dopants_in_the_top_layer": {"cell_A": [[5.901, 0.0, 0.0], [0.0, 6.483, 0.0], [0.0, 0.0, 32.9]], "fractional_positions": {"O": "0.4890 0.9425 0.7878; 0.9785 0.0448 0.7819; 0.3554 0.2897 0.7559; 0.7601 0.6537 0.7499; 0.2208 0.6941 0.7477; 0.5089 0.9839 0.7108; 0.9885 0.9366 0.7089; 0.4935 0.4965 0.6862; 0.9938 0.5135 0.6852; 0.2410 0.1878 0.6519; 0.7508 0.1885 0.6508; 0.2519 0.7975 0.6472; 0.7400 0.7972 0.6465; 0.4948 0.4873 0.6091; 0.9952 0.4865 0.6086; 0.9966 0.9978 0.5890; 0.4958 0.0041 0.5888; 0.7458 0.6933 0.5498; 0.2460 0.6933 0.5498; 0.7467 0.3009 0.5485; 0.2452 0.3010 0.5485; 0.4964 0.9954 0.5115; 0.9959 0.9964 0.5115; 0.4963 0.4992 0.4886; 0.9961 0.4996 0.4884; 0.2464 0.1928 0.4506; 0.7461 0.1928 0.4505; 0.2464 0.8037 0.4503; 0.7463 0.8037 0.4502; 0.9962 0.4979 0.4111; 0.4961 0.4981 0.4111; 0.4964 0.9981 0.3902; 0.9964 0.9982 0.3901; 0.7463 0.2997 0.3505; 0.2464 0.2997 0.3505; 0.7462 0.6961 0.3503; 0.2463 0.6961 0.3503; 0.9963 0.9978 0.3125; 0.4964 0.9978 0.3125; 0.9962 0.4966 0.2897; 0.4962 0.4966 0.2896; 0.7462 0.8079 0.2478; 0.2462 0.8079 0.2478; 0.2462 0.1845 0.2476; 0.7462 0.1845 0.2476; 0.4961 0.4964 0.2122; 0.9961 0.4964 0.2122", "Ti": "0.7330 0.9404 0.7549; 0.2486 0.0152 0.7549; 0.4625 0.5315 0.7406; 0.4975 0.9892 0.6538; 0.9964 0.9899 0.6516; 0.7517 0.4896 0.6459; 0.2431 0.4902 0.6446; 0.7452 0.9977 0.5526; 0.2477 0.9976 0.5524; 0.4964 0.4969 0.5460; 0.9962 0.4973 0.5450; 0.9958 0.9982 0.4549; 0.4959 0.9979 0.4545; 0.7450 0.4983 0.4470; 0.2462 0.4983 0.4469; 0.7466 0.9990 0.3552; 0.2463 0.9990 0.3552; 0.9963 0.4986 0.3450; 0.4963 0.4986 0.3449; 0.4962 0.9962 0.2581; 0.9962 0.9962 0.2581; 0.2459 0.4960 0.2444; 0.7460 0.4960 0.2444", "Be": "0.9946 0.6701 0.7216"}}, "run_times": ["a crystal's r²SCAN+rVV10 relaxation in VASP, with steps from PET-MAD, 3 runs (4 to 6 atoms): 88 to 370 s each on 8 vCPUs (AMD EPYC, Intel Xeon).", "a search of the faces with the learned potential PET-MAD, 4 runs (36 to 72 atoms): 146 to 462 s each on 16 vCPUs (AMD EPYC).", "a film's r²SCAN+rVV10 relaxation in VASP, with steps from PET-MAD, 7 runs (36 to 72 atoms): 1,012 to 2,236 s each on 16 vCPUs (AMD EPYC, Intel Xeon).", "a crystal's r²SCAN+rVV10 relaxation in VASP, with steps from PET-MAD, 2 runs (12 to 24 atoms): 394 to 976 s each on 16 vCPUs (AMD EPYC, Intel Xeon).", "a search of the dopants' sites with the learned potential PET-MAD, 12 runs (71 atoms): 147 to 284 s each on 32 vCPUs (AMD EPYC, Intel Xeon).", "a search of the dopants' sites with the learned potential PET-MAD, 4 runs (71 atoms): 32 to 79 s each on 8 vCPUs (AMD EPYC).", "a film's single points in VASP, in r²SCAN+rVV10, r²SCAN, PBEsol and the LDA, with Bader's charges by critic2, 4 runs (71 to 72 atoms): 1,793 to 3,639 s each on 16 vCPUs (AMD EPYC, Intel Xeon).", "a film's one-shot HSE06 single point in VASP, after one in r²SCAN+rVV10, 4 runs (71 to 72 atoms): 1,855 to 4,770 s each on 16 vCPUs (AMD EPYC, Intel Xeon).", "a crystal's single points in VASP, in r²SCAN+rVV10, r²SCAN, PBEsol and the LDA, with Bader's charges by critic2, 3 runs (4 to 12 atoms): 53 to 170 s each on 8 vCPUs (AMD EPYC).", "a crystal's one-shot HSE06 single point in VASP, after one in r²SCAN+rVV10, 3 runs (4 to 12 atoms): 38 to 351 s each on 8 vCPUs (AMD EPYC)."]}